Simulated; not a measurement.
{"formula": "HfVGe", "space_group": "I4/mmm", "property": "shifts of the vibrations at Γ with pressure", "method": {"name": "harmonic modes at Γ, from force constants by displacements in r²SCAN, in cells with 2% less and more volume, with the shape and atoms relaxed, in the same magnetic order", "program": "The DFT code, with our own scripts for the modes and their slopes", "known_error": "In our only test on a metal, Sb, the slope was nearly twice the measured one, while in 14 insulators without moments, half of 62 measured slopes, all under 10 cm⁻¹ per GPa, were met within 0.4."}, "notes": ["A Grüneisen parameter is −d ln ν/d ln V, and a slope is that times the frequency over the bulk modulus, both at zero pressure and 0 K.", "In our tests, two codes' Grüneisen parameters differed by up to 0.15 for lines above 170 cm⁻¹, and mostly by up to 0.4 for those from 90 to 150, and none under 90 was compared. For a line near 90 cm⁻¹ that pressure softens fast, they were −5.9 and −4.4.", "In our tests on 20 non-magnetic metals in r²SCAN, 1.5 times the k-points along each axis changed the highest line's Grüneisen parameter by 3% or less in 18, and by 10 and 14% in the other two.", "The k-points can move a metal's low modes far: in our tests a denser mesh raised one by half in one metal, and made a large imaginary one real in another.", "The values leave out spin–orbit coupling."], "caution": "Some of these results are doubtful; see the notes after them.", "structure": {"cell": {"a": 3.724, "c": 14.387}, "sites": [["Hf", "4e", 0, 0, 0.1769], ["V", "4c", 0, 0.5, 0], ["Ge", "4e", 0, 0, 0.3709]], "relaxed_in": "r²SCAN", "starting_structure": "a calculated one from the Materials Project"}, "values": {"highest_mode_slope_cm-1_per_GPa": 3.5, "highest_mode_gruneisen_parameter": 1.67, "least_gruneisen_parameter_of_modes_from_50_cm-1": 1.2, "modes": [{"frequency_cm-1": 104, "symmetry": "Eg", "allowed_in": "Raman", "gruneisen_parameter": 1.2, "slope_cm-1_per_GPa": 0.9, "kinetic_energy_and_motion": "Hf 78%, Ge 22%"}, {"frequency_cm-1": 126, "symmetry": "A1g", "allowed_in": "Raman", "gruneisen_parameter": 1.6, "slope_cm-1_per_GPa": 1.4, "kinetic_energy_and_motion": "Hf 96%"}, {"frequency_cm-1": 165, "symmetry": "Eu", "allowed_in": "infrared", "gruneisen_parameter": 1.4, "slope_cm-1_per_GPa": 1.6, "kinetic_energy_and_motion": "V 77%, Hf 23%"}, {"frequency_cm-1": 181, "symmetry": "A2u", "allowed_in": "infrared", "gruneisen_parameter": 1.47, "slope_cm-1_per_GPa": 1.9, "kinetic_energy_and_motion": "Hf 41%, Ge 37%, V 22%; stretches Hf–Ge"}, {"frequency_cm-1": 216, "symmetry": "A1g", "allowed_in": "Raman", "gruneisen_parameter": 1.38, "slope_cm-1_per_GPa": 2.1, "kinetic_energy_and_motion": "Ge 96%; stretches Hf–Ge and V–Ge"}, {"frequency_cm-1": 224, "symmetry": "Eu", "allowed_in": "infrared", "gruneisen_parameter": 1.52, "slope_cm-1_per_GPa": 2.4, "kinetic_energy_and_motion": "Ge 56%, V 27%, Hf 16%; stretches Hf–Ge"}, {"frequency_cm-1": 232, "symmetry": "Eg", "allowed_in": "Raman", "gruneisen_parameter": 1.68, "slope_cm-1_per_GPa": 2.8, "kinetic_energy_and_motion": "Ge 78%, Hf 22%; stretches Hf–Ge"}, {"frequency_cm-1": 271, "symmetry": "B2u", "allowed_in": "neither Raman nor infrared", "gruneisen_parameter": 1.37, "slope_cm-1_per_GPa": 2.6, "kinetic_energy_and_motion": "V 100%; stretches V–Ge"}, {"frequency_cm-1": 286, "symmetry": "A2u", "allowed_in": "infrared", "gruneisen_parameter": 1.67, "slope_cm-1_per_GPa": 3.4, "kinetic_energy_and_motion": "V 61%, Ge 39%; stretches V–Ge"}, {"frequency_cm-1": 297, "symmetry": "Eu", "allowed_in": "infrared", "gruneisen_parameter": 1.67, "slope_cm-1_per_GPa": 3.5, "kinetic_energy_and_motion": "V 79%, Ge 20%; stretches V–Ge"}], "bulk_modulus_GPa": 140, "percent_change_of_axes_for_1_percent_of_volume": {"a": 0.37, "c": 0.26}}, "ground_state": {"method": "r²SCAN", "program": "dft", "energy_above_hull_meV_per_atom": 0, "magnetic_order": "antiferromagnetic"}, "notes_on_the_results": {"notes": ["If it's really a metal, free electrons largely hide the infrared lines.", "A separate calculation of its harmonic spectrum, by frozen waves, found no imaginary mode at its own wavevectors.", "The remaining notes are on the crystal's structure and ground state.", "Only some starts reach its moments, and DFT often gives such a metal moments that the real one lacks, so this one's may not be real."]}, "run_times": {"this_property": ["r²SCAN relaxation in a fixed cell, 5 runs (12 atoms, 484 k-points, spin-polarised): from 30 s (2 steps) to 52 s (4 steps) on 16 vCPUs (AMD EPYC), summing to 3.3 min.", "r²SCAN finite-difference Γ-point phonons with their ground state, 3 runs (12 atoms, 484 k-points, spin-polarised): 20 to 23 min each on 16 vCPUs (Intel Xeon), summing to 67 min.", "Together these used 19 vCPU-hours."]}}